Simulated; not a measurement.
{"subject": "Segregation of In to the coincidence interface of Rh(111) with Ti-terminated TiN(111)", "series": ["Guests at the coincidence interface of Rh(111) with Ti-terminated TiN(111), in which the guest changes", "In at the interfaces of Rh (fcc), in which the other material or the faces that meet changes"], "method": "Plane-wave PAW r²SCAN, at a cutoff of 510 eV, with no spin–orbit coupling, zero-point energy or entropy. The periodic cell has 187 sites and one guest for every 1.00 nm² of the interface, 10.7 Å from its images. Its size is fixed, and its second interface, whose atoms are held, is 13.2 Å away across the Rh. The learned potential PET-MAD proposed forms at the interface from 27 starts. r²SCAN relaxed 7 of those forms, mostly the likeliest to be lowest. The perfect crystal, in a cell of 108 sites, was searched likewise. The starts had the guest both on sites and in holes, and an atom that it replaces goes to the perfect crystal. A guest beside a vacancy wasn't tried, and a large one may lie lower there. Nor was it tried on the sites of the TiN or inside that, where it may lie lower. Relaxations ran to 0.015 eV/Å, looser than the program's default, on 4 k-points with a Gaussian smearing of 0.25 eV. Each energy is a single point on 25 k-points, at a smearing of 0.15 eV, with a search for lower electronic states, extrapolated to no smearing. In those the program solves a few k-points and interpolates to the rest, which isn't its default, and the search's trials take a coarser mesh. The other cells' meshes are about as dense. The other methods are such single points on r²SCAN's lowest structures, scaled to their own volume of Rh: PBEsol (480 eV, lengths × 0.9943) and RPBE (480 eV, lengths × 1.0142). Neighbours are an element's atoms up to 1.25 times as far as its nearest. A segregation energy is a form's energy less that of the guest's lowest form in the perfect crystal, so a negative one means that the interface binds it. Whether the guest would dissolve or precipitate isn't tested.", "known_errors": "In our tests on 6 cases at interfaces, twice the area moved the lowest segregation energy by 0.04 eV on average (8% of the mean size, and at most 0.11 eV), and the change in the work of separation by 0.07 eV on average (8% of the mean size, and at most 0.18 eV). Harder searches on other potentials found a form over 0.05 eV lower, in the bulk or at the interface, in none of 20 random cases, and on the faces in 4 of 20. None of those tests had a compound wire or SiO2. ", "lab_check": "Too few measurements could be compared to pass or fail our segregation energies at interfaces. Against the only one, a loosely measured enthalpy at Al's interface with Al₂O₃, r²SCAN bound the guest too weakly, by 57% of the measured size.", "clean_interface": {"method": "r²SCAN", "surface_cells_of_wire_and_partner": [16, 13], "angle_between_their_shortest_lattice_vectors_deg": 13.9, "wire_strain_percent": 0, "partner_principal_strains_percent": [-0.4, -0.4], "wire_thickness_A": 13.2, "partner_thickness_A": 9.4, "wire_atoms_in_a_full_layer": 16, "wire_atoms_added_at_the_interface": 0, "wires_outer_layers": [{"atoms": 16, "spacing_from_the_partners_first_layer_A": 2.15}], "pairs_across_the_interface": {"Rh-N": {"shortest_A": 3.32}, "Rh-Ti": {"shortest_A": 2.34, "within_3.62_A": {"pairs_per_nm2": 54.0, "mean_A": 2.91}}}, "work_of_separation_J_m2": 5.56, "work_of_parting_one_layer_within_the_wire_J_m2": 3.4, "found_by": "learned potentials' searches over translations and the number of the wire's atoms, with the lowest forms relaxed in r²SCAN. The orientation and termination were chosen, and the interface was kept sharp."}, "in_the_perfect_crystal": [{"form": "in place of Rh", "r²SCAN": {"site_without_the_guest": {"neighbours": "12 Rh at a mean 2.69 Å", "Voronoi_volume_A3": 13.7}, "guest_to_neighbours_A": {"Rh": [2.74, 2.74, 2.74, 2.74, 2.74, 2.74, 2.74, 2.74, 2.74, 2.74, 2.74, 2.74]}, "guest_Voronoi_volume_A3": 14.5, "largest_move_of_the_host_A": 0.05, "guest_Bader_charge_e": 0.82, "guest_Hirshfeld_moment_muB": 0.0}, "PBEsol": {"guest_Hirshfeld_moment_muB": 0.0}, "RPBE": {"guest_Hirshfeld_moment_muB": 0.0}}], "at_the_interface": [{"form": "in place of Rh, 3.3 Å from the plane", "such_places_per_nm2": 3.0, "r²SCAN": {"site_without_the_guest": {"neighbours": "12 Rh at a mean 2.71 Å", "Voronoi_volume_A3": 14.0}, "guest_to_neighbours_A": {"Rh": [2.72, 2.73, 2.74, 2.74, 2.77, 2.77, 2.78, 2.78, 2.78, 2.78, 2.8, 2.81]}, "guest_Voronoi_volume_A3": 15.0, "largest_move_of_the_host_A": 0.11, "guest_Bader_charge_e": 0.76, "guest_Hirshfeld_moment_muB": 0.0, "segregation_energy_eV": -0.26}, "PBEsol": {"guest_Hirshfeld_moment_muB": 0.0}, "RPBE": {"guest_Hirshfeld_moment_muB": 0.0}}, {"form": "in place of Rh, 3.3 Å from the plane", "such_places_per_nm2": 3.0, "r²SCAN": {"site_without_the_guest": {"neighbours": "12 Rh at a mean 2.71 Å", "Voronoi_volume_A3": 14.0}, "guest_to_neighbours_A": {"Rh": [2.71, 2.73, 2.73, 2.74, 2.75, 2.75, 2.77, 2.77, 2.79, 2.79, 2.8, 2.81]}, "guest_Voronoi_volume_A3": 14.9, "largest_move_of_the_host_A": 0.1, "guest_Bader_charge_e": 0.77, "guest_Hirshfeld_moment_muB": 0.0, "segregation_energy_eV": -0.24}}, {"form": "in place of Rh, 3.3 Å from the plane", "such_places_per_nm2": 3.0, "r²SCAN": {"site_without_the_guest": {"neighbours": "12 Rh at a mean 2.70 Å", "Voronoi_volume_A3": 13.9}, "guest_to_neighbours_A": {"Rh": [2.71, 2.73, 2.73, 2.73, 2.74, 2.75, 2.75, 2.76, 2.78, 2.79, 2.79, 2.82]}, "guest_Voronoi_volume_A3": 14.8, "largest_move_of_the_host_A": 0.09, "guest_Bader_charge_e": 0.78, "guest_Hirshfeld_moment_muB": 0.0, "segregation_energy_eV": -0.22}}, {"form": "in place of Rh, 3.4 Å from the plane", "such_places_per_nm2": 3.0, "r²SCAN": {"site_without_the_guest": {"neighbours": "12 Rh at a mean 2.70 Å", "Voronoi_volume_A3": 13.9}, "guest_to_neighbours_A": {"Rh": [2.69, 2.7, 2.72, 2.73, 2.74, 2.76, 2.76, 2.76, 2.77, 2.78, 2.79, 2.84]}, "guest_Voronoi_volume_A3": 14.8, "largest_move_of_the_host_A": 0.12, "guest_Bader_charge_e": 0.77, "guest_Hirshfeld_moment_muB": 0.0, "segregation_energy_eV": -0.14}}, {"form": "in place of Rh, 3.3 Å from the plane", "such_places_per_nm2": 3.0, "r²SCAN": {"site_without_the_guest": {"neighbours": "12 Rh at a mean 2.70 Å", "Voronoi_volume_A3": 13.9}, "guest_to_neighbours_A": {"Rh": [2.73, 2.73, 2.73, 2.74, 2.74, 2.75, 2.75, 2.76, 2.77, 2.78, 2.79, 2.8]}, "guest_Voronoi_volume_A3": 14.8, "largest_move_of_the_host_A": 0.16, "guest_Bader_charge_e": 0.77, "guest_Hirshfeld_moment_muB": 0.0, "segregation_energy_eV": -0.12}}, {"form": "in place of Rh, 3.4 Å from the plane (the tightest site)", "such_places_per_nm2": 1.0, "r²SCAN": {"site_without_the_guest": {"neighbours": "12 Rh at a mean 2.68 Å", "Voronoi_volume_A3": 13.7}, "guest_to_neighbours_A": {"Rh": [2.71, 2.71, 2.71, 2.73, 2.73, 2.73, 2.74, 2.74, 2.74, 2.77, 2.77, 2.77]}, "guest_Voronoi_volume_A3": 14.5, "largest_move_of_the_host_A": 0.07, "guest_Bader_charge_e": 0.78, "guest_Hirshfeld_moment_muB": 0.0, "segregation_energy_eV": 0.05}}, {"form": "in place of Rh, 1.1 Å from the plane (the roomiest site)", "such_places_per_nm2": 3.0, "r²SCAN": {"site_without_the_guest": {"neighbours": "2 Ti at a mean 2.62 Å, 9 Rh at a mean 2.71 Å and 2 N at a mean 3.71 Å", "Voronoi_volume_A3": 14.2}, "guest_to_neighbours_A": {"Rh": [2.65, 2.68, 2.7, 2.71, 2.72, 2.73, 2.75, 2.77, 2.84], "Ti": [2.74, 2.95, 3.29], "N": [3.53, 4.19, 4.4]}, "guest_Voronoi_volume_A3": 15.1, "largest_move_of_the_host_A": 0.12, "guest_Bader_charge_e": 0.37, "guest_Hirshfeld_moment_muB": 0.0, "segregation_energy_eV": 0.62}}], "lowest_form": {"segregation_energy_eV": {"r²SCAN": -0.26, "PBEsol": -0.26, "RPBE": -0.26}, "agreement": "The methods agree on the sign. In r²SCAN, PBEsol and RPBE the interface binds the guest. They span 0.00 eV, or 0% of the largest."}, "cohesion": {"method": "The cell is parted between its two materials by 13 Å of vacuum, with a dipole correction, and relaxed. The change in the work of separation is the guest's energy on the faces less that in its lowest form at the interface (Rice and Wang's measure), so a positive one strengthens it and a negative one embrittles it. This is ideal brittle parting, with no plasticity, and it matters only as far as the guest gathers there. r²SCAN relaxed 6 of the potential's forms on the faces. The two materials stay joined at the cell's second interface.", "lab_check": "This sort missed its lab check, of the sign of a guest's effect on adhesion. With the guest in the lowest form that counted on either face, r²SCAN (in some cases r²SCAN+rVV10) had the right sign in 12 of 13 cases where it lowers a measured adhesion, and in 6 of 11 where it raises one (3 of 11 before we found values on oxides' faces unsound, and stopped counting them). With the guest kept on the wire's face those were 9 of 13 and 9 of 11. Most of the measurements are loose, and a bare face can be far more reactive than a real one.", "doubts": ["Some of these results are doubtful; see the notes after them."], "with_the_guest_on_the_face_of_the_wire": {"form": "in place of Rh, 0.5 Å beyond the outermost plane of the face of Rh", "r²SCAN": {"site_without_the_guest": {"neighbours": "9 Rh at a mean 2.68 Å"}, "guest_off_that_site_A": 0.46, "guest_to_neighbours_A": {"Rh": [2.78, 2.78, 2.78, 2.78, 2.78, 2.78, 3.01, 3.01, 3.01]}, "largest_move_of_the_host_A": 0.06, "guest_Bader_charge_e": 0.61, "guest_Hirshfeld_moment_muB": 0.0, "change_in_work_function_eV": -0.09, "segregation_energy_eV": -1.44}, "PBEsol": {"guest_Hirshfeld_moment_muB": 0.0}, "RPBE": {"guest_Hirshfeld_moment_muB": 0.0}, "change_in_work_of_separation_eV_per_guest": {"r²SCAN": -1.18, "PBEsol": -1.29, "RPBE": -1.08}}, "with_the_guest_on_the_face_of_the_other_material": {"form": "added, 2.3 Å beyond the outermost plane of the face of TiN", "r²SCAN": {"guest_to_neighbours_A": {"Ti": [2.87, 2.87, 2.87], "N": [3.83, 3.83, 3.84]}, "largest_move_of_the_host_A": 0.03, "guest_Bader_charge_e": -0.5, "guest_Hirshfeld_moment_muB": 0.17, "change_in_work_function_eV": -0.14}, "PBEsol": {"guest_Hirshfeld_moment_muB": 0.11}, "RPBE": {"guest_Hirshfeld_moment_muB": 0.09}}, "notes_on_the_results": {"doubts": ["In r²SCAN, PBEsol and RPBE, on the faces, the cell without the guest is magnetic, and the guest can change its moments.", "The clean Rh parts more easily within itself, so this isn't where the joint would break, and its own atoms may also gain by staying on the other face."]}}, "structure": {"about": "The lowest form at the interface, relaxed in r²SCAN, in Å, from the guest outwards. The interface is normal to z.", "cell": [[10.749, 0.0, 0.0], [-5.375, 9.309, 0.0], [5.375, -3.103, 22.64]], "atoms": "In 0.00 0.00 0.00; Rh -2.72 0.02 -0.11; Rh 1.35 -2.38 -0.07; Rh 1.34 2.39 -0.07; Rh 2.74 0.03 -0.06; Rh -1.38 -2.40 -0.09; Rh -0.03 1.55 2.30; Rh -1.39 2.40 -0.07; Rh -1.33 -0.89 2.27; Rh -0.01 -1.56 -2.30; Rh 1.34 0.80 -2.31; Rh -1.36 0.80 -2.31; Rh 1.41 -0.77 2.31; Rh -2.63 1.52 2.19; Rh 2.63 1.57 2.23; Rh 2.66 -1.52 -2.27; Rh -0.04 -3.15 2.19; Rh -2.68 -1.54 -2.28; Rh -0.02 3.11 -2.27; Rh -3.96 -0.81 2.07; Rh 2.68 -3.03 2.20; Rh 4.00 -2.29 -0.11; Ti 1.32 0.80 4.36; Rh 1.23 3.89 2.18; Ti -1.58 0.14 4.35; Rh -4.02 2.35 -0.08; Rh -4.04 -2.32 -0.14; Rh 4.08 -0.69 2.18; Rh 1.32 -3.87 -2.28; Rh 2.67 3.10 -2.28; Rh 4.02 0.80 -2.28; Rh -2.76 -3.17 2.08; Rh -1.36 -3.88 -2.29; Rh -4.03 0.80 -2.29; Rh -2.71 3.12 -2.28; Rh 1.34 -0.76 -4.47; Rh -1.35 -0.77 -4.46; Rh -1.39 3.95 2.20; Rh -0.02 1.56 -4.47; Ti 0.51 -2.03 4.34; Ti -0.73 2.92 4.34; Rh 2.65 -4.63 -0.08; Rh 2.66 4.63 -0.10; Rh -5.35 0.04 -0.09; Rh 0.00 -3.11 -4.48; Rh 2.68 1.58 -4.48; Rh -2.71 1.57 -4.48; N 0.07 -0.37 5.51; Ti -2.34 -2.71 4.34; Ti 3.36 -1.37 4.33; Rh -5.30 1.54 2.19; Rh 4.00 -3.86 -2.28; Rh 5.36 -1.52 -2.29; Rh -4.04 3.88 2.22; Rh 4.02 -0.74 -4.46; Rh 2.67 -3.08 -4.47; Rh -4.04 -0.75 -4.45; Rh -2.70 -3.09 -4.45; Rh 1.31 3.89 -4.46; Rh -1.37 3.89 -4.46; Ti 2.19 3.67 4.33; Ti -3.67 2.26 4.32; N 0.94 2.49 5.51; N -2.00 1.79 5.53; Ti 4.18 1.54 4.31; N 2.97 0.31 5.50; N -2.84 -1.07 5.48; N -0.74 -3.24 5.52; N 2.13 -2.56 5.52; Rh 5.35 -3.02 2.05; Ti -0.30 -4.90 4.32; Ti 2.56 -4.25 4.33; Rh -5.39 3.11 -2.27; Rh 0.01 0.01 -6.65; Ti -0.33 1.30 6.73; Ti -1.17 -1.57 6.71; Ti 1.73 -0.87 6.73; Rh 5.33 -4.62 -0.10; Rh -6.72 2.33 -0.07; Rh -5.39 4.64 -0.08; Rh -2.66 0.00 -6.64; Rh -1.34 -2.34 -6.63; Rh 2.67 0.05 -6.66; Rh -5.39 1.59 -4.47; Rh 1.30 2.34 -6.66; Rh 1.34 -2.29 -6.67; Rh -4.05 3.90 -4.48; Rh -1.35 2.33 -6.67; N 3.83 3.20 5.52; N -4.90 1.06 5.51; Ti -3.24 0.58 6.71; Ti 2.58 1.99 6.72; Ti 6.20 -0.58 4.32; Rh 5.35 -3.08 -4.45; N 5.03 -1.85 5.47; Ti 0.90 -3.73 6.72; Ti 5.47 -3.57 4.32; N 1.32 -5.40 5.54; Ti -2.40 3.44 6.72; Rh 6.70 -3.87 -2.29; Rh -4.05 -2.30 -6.60; Rh 4.01 -2.26 -6.64; Rh -6.78 3.83 2.19; N 1.32 0.81 7.96; Rh -0.06 4.67 -6.63; N -1.58 0.10 7.96; Rh -4.03 2.35 -6.67; Ti 4.62 -0.16 6.70; N 0.48 -2.06 7.97; Ti 3.80 -3.02 6.70; N 4.22 -4.70 5.52; N -0.74 2.97 7.97; Rh -5.38 0.06 -6.63; Rh -2.71 4.70 -6.67; N 3.38 -1.35 7.95; N -2.40 -2.77 7.94; Ti -5.29 2.71 6.71; Rh -6.74 3.90 -4.47; N -3.64 2.24 7.97; Rh -1.33 0.73 -8.92; Rh 0.00 -1.60 -8.93; Rh 1.32 0.80 -8.95; N 4.22 1.51 7.96; Ti 0.07 -0.38 9.20; Rh -2.69 -1.61 -8.80; N 2.56 -4.20 7.97; N -0.33 -4.93 7.97; Rh 2.72 -1.46 -8.92; Rh -0.09 3.15 -8.93; Ti 0.92 2.48 9.20; Ti -1.97 1.77 9.21; Ti 2.98 0.31 9.20; Ti -2.82 -1.10 9.20; Ti 6.69 -2.29 6.68; Rh -5.40 4.66 -6.67; Rh -3.95 0.80 -8.91; Rh -6.76 2.35 -6.67; Ti 2.14 -2.54 9.21; Ti -0.75 -3.26 9.22; N 7.14 -3.95 5.47; Rh -2.71 3.17 -8.96; N 6.28 -0.63 7.94; N 5.46 -3.49 7.94; Ti 5.88 -5.16 6.71; Rh -5.33 -1.46 -8.80; Ti 3.81 3.18 9.21; N -0.32 1.30 10.42; N -1.18 -1.58 10.39; Rh -1.42 5.55 -8.91; N 1.71 -0.87 10.42; Ti 5.04 -1.83 9.20; Ti 1.32 -5.40 9.24; Rh -5.36 3.11 -8.96; N -3.21 0.56 10.40; N 2.58 1.98 10.42; Ti 5.88 1.04 9.21; Ti 0.09 -0.35 -11.06; N 0.87 -3.74 10.45; Ti 4.22 -4.68 9.21; Rh -6.69 0.86 -8.93; Rh -4.08 5.44 -8.96; Ti 0.94 2.45 -11.06; Ti -1.99 1.79 -11.04; N 4.64 -0.17 10.39; Ti 2.94 0.31 -11.06; Ti -2.83 -1.01 -11.05; N 3.80 -3.00 10.40; Rh -8.12 4.66 -6.64; Ti 2.12 -2.56 -11.04; Ti 8.77 -4.44 6.70; N -5.26 2.69 10.45; Ti -1.14 4.58 -11.05; Ti -4.92 1.05 -11.05; Ti 7.12 -3.97 9.20; N 7.54 -5.64 7.95; N 2.98 -5.84 10.45; Ti -4.05 3.91 -11.07; Rh -6.79 5.37 -8.91; Rh -8.17 3.14 -8.92; N 6.70 -2.30 10.37; Ti -5.78 -1.88 -11.05; N 5.88 -5.14 10.39; Ti -6.91 3.18 -11.04; Ti -6.09 6.09 -11.05; Rh -9.51 5.48 -8.80; N 8.75 -4.46 10.40; Ti -8.93 5.30 -11.05"}, "run_times": ["relaxations with the learned potential PET-MAD, which propose the guest's sites, 3 runs (108 to 187 atoms): 128 to 284 s each on 16 vCPUs (AMD EPYC, Intel Xeon).", "r²SCAN relaxation, 3 runs (108 to 109 atoms): 135 to 1,708 s each on 8 vCPUs (AMD EPYC, Intel Xeon).", "r²SCAN single point, with a search for lower electronic states, in the DFT code, 3 runs (108 to 187 atoms): 35 to 129 s each on one H200.", "r²SCAN single point, with a search for lower electronic states, in the DFT code, 7 runs (108 to 187 atoms): 553 to 2,257 s each on 16 vCPUs (AMD EPYC, Intel Xeon).", "PBEsol stresses of the perfect crystal, for its lattice, in the DFT code (1 atoms): 6 s on 16 vCPUs (AMD EPYC).", "PBEsol single point, with a search for lower electronic states, in the DFT code, 2 runs (108 to 187 atoms): 191 to 1,491 s each on 16 vCPUs (AMD EPYC 9755, Intel Xeon).", "PBEsol single point, with a search for lower electronic states, in the DFT code, 4 runs (108 to 188 atoms): 25 to 139 s each on one H100.", "RPBE stresses of the perfect crystal, for its lattice, in the DFT code (1 atoms): 5 s on 16 vCPUs (AMD EPYC).", "RPBE single point, with a search for lower electronic states, in the DFT code, 2 runs (108 to 187 atoms): 225 to 731 s each on 16 vCPUs (AMD EPYC).", "RPBE single point, with a search for lower electronic states, in the DFT code, 2 runs (108 to 187 atoms): 24 to 74 s each on one H200.", "r²SCAN relaxation (187 atoms): 13 s on one H200.", "r²SCAN relaxation, 8 runs (187 atoms): 209 to 680 s each on 16 vCPUs (AMD EPYC, Intel Xeon).", "r²SCAN single point, with a search for lower electronic states, in the DFT code, in which at least one calculation stopped for want of memory: 82 s on 16 vCPUs (AMD EPYC).", "r²SCAN single point, with a search for lower electronic states, in the DFT code (187 atoms): 1,272 s on 32 vCPUs (AMD EPYC).", "PBEsol single point, with a search for lower electronic states, in the DFT code, 2 runs (187 atoms): 68 to 77 s each on one H200.", "r²SCAN relaxation, 6 runs (187 to 188 atoms): 52 to 71 s each on one H100.", "r²SCAN relaxation, in which at least one calculation stopped for want of memory, 3 runs: 565 to 1,857 s each on 16 vCPUs (AMD EPYC, Intel Xeon).", "r²SCAN relaxation, 2 runs (187 to 188 atoms): 1,219 to 2,419 s each on 32 vCPUs (AMD EPYC, Intel Xeon).", "r²SCAN single point, with a search for lower electronic states, in the DFT code, 3 runs (187 to 188 atoms): 94 to 128 s each on one H100.", "RPBE single point, with a search for lower electronic states, in the DFT code, 4 runs (187 to 188 atoms): 52 to 127 s each on one H100."]}